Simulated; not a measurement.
{"formula": "Y5Sb2Te2", "space_group": "Cmce", "property": "Mössbauer parameters", "of": {"nucleus": "121Sb"}, "method": {"name": "r²SCAN+rVV10", "program": "dft", "known_error": "In our tests its isomer shifts missed 16 measured ones by 0.5 mm/s on average, and its quadrupole couplings missed 83 measured ones of various elements, three of them Sb's, by 10% in the median."}, "notes": ["The parameters are for atoms at rest. Velocities are for the γ ray of 37.13 keV. The coupling is eQVzz, for the ground level's tabulated quadrupole moment Q of −543 mb (Stone, IAEA, INDC(NDS)-0833, 2021).", "The hyperfine field rests on the calculated magnetic order, leaves out its orbital and dipolar parts, and isn't given as a value. At Sb in Pd₂MnSb it was 15% too large (Phys. Rev. C 13, OSTI 7362589).", "The isomer shift is against InSb, from the density at the nucleus by a straight line that is fitted to the measured shifts of 16 sites. In our tests that line put InSb itself at +0.47 mm/s, and not at zero. How well it ranks similar crystals hasn't been tested.", "Spin–orbit coupling is left out, which can move the gradients at and beside Sb and Te. In our tests it moved some heavy elements' by next to nothing, and Bi's in Bi₂Se₃ by over half.", "The gradients are those of the magnetic state, whose order, uneven filling of the orbitals or slight distortion can give a site a gradient or an asymmetry that the structure's symmetry forbids."], "caution": "The crystal's structure or ground state is in some doubt; see the notes after the results.", "structure": {"cell": {"a": 15.266, "b": 8.065, "c": 8.088}, "sites": [["Y", "4a", 0, 0, 0], ["Y", "16g", 0.1348, 0.1576, 0.3421], ["Sb", "8f", 0, 0.1451, 0.6434], ["Te", "8d", 0.1997, 0, 0]], "relaxed_in": "r²SCAN+rVV10", "starting_structure": "a calculated one from the Alexandria database"}, "values": {"sites": {"Sb": {"isomer_shift_mm_per_s": 1.69, "quadrupole_coupling_mm_per_s": 1.81, "Vzz_1e21_V_per_m2": -4.12, "asymmetry": 0.16, "Vzz_axis": "at 90° to its shortest bond (to Y)", "contact_hyperfine_field_T": null}}}, "ground_state": {"method": "r²SCAN+rVV10", "program": "dft", "energy_above_hull_meV_per_atom": 85, "magnetic_order": "ferromagnetic", "kind_of_order_is_decided_in_this_method": false}, "notes_on_the_results": {"notes": ["At Sb the calculation gives a contact hyperfine field of −3.0 T, counted as positive along the crystal's net spin moment.", "By Löwdin's projections, Sb's valence shell holds 1.47 s and 3.83 p electrons, of which the p orbital along the axis of Vzz holds 1.30 electrons, and the two across it 1.27 each on average. These counts move charge from anions to cations, so they compare only between sites with like neighbours, and to about 0.03 electron. In our tests an imbalance of under 0.2 electron followed the gradient poorly. In a few test crystals an s electron was worth about −19 mm/s of shift, and a p electron +1.", "The remaining notes are on the crystal's structure and ground state.", "The magnetic order is undecided, since the lowest states are too close to rank with confidence. DFT often gives a metal weak moments that the real one lacks, so this one's may not be real."]}, "run_times": {"this_property": ["r²SCAN+rVV10 single point with electric field gradients, 2 runs (18 atoms, spin-polarised): 58 s (200 k-points) and 98 s (448 k-points) on 16 vCPUs (AMD EPYC).", "r²SCAN+rVV10 single point (18 atoms, 200 k-points, spin-polarised): 1.8 min on 16 vCPUs (Intel Xeon).", "Together these used 70 vCPU-minutes."]}}